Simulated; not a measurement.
{"formula": "LaIn3", "space_group": "Pm-3m", "property": "the elastic constants, and the bulk, shear and Young's moduli, in a hybrid", "method": {"name": "small strains in a hybrid, starting from the crystal as relaxed in HSEsol", "program": "dft", "run_in": "HSEsol", "as_run": ["The DFT code strained the relaxed crystal in HSEsol. Its stresses are corrected for a coarse k-mesh by runs of r²SCAN. r²SCAN has next to no gap there, so a second coarse mesh checks that correction."], "in_general": "The crystal is strained slightly along each independent direction, in the hybrid that relaxed it and its own magnetic order. Each cell's atoms are relaxed on a coarse k-mesh, and r²SCAN's change of stress on a fine one corrects for that, except in a magnetic or correlated insulator, or where a strain nearly closes r²SCAN's gap. The moduli are Hill's means at 0 K. The DFT code relaxes the crystal and each strained cell's atoms, and gives the stresses. Our own scripts combine them and fit the constants.", "caveats": ["Those differ slightly, which adds to the error of any difference between the runs, and can by itself fail a check."]}, "values": {"bulk_modulus_in_GPa": 59, "shear_modulus_in_GPa": 33, "Young's_modulus_in_GPa": 84}, "structure": {"cell": {"a": 4.711}, "sites": [["La", "1a", 0, 0, 0], ["In", "3c", 0, 0.5, 0.5]], "relaxed_in": "HSEsol", "starting_structure": "a calculated one from the Materials Project"}, "notes_on_the_results": {"notes": ["The DFT code strained the relaxed crystal in HSEsol. Its stresses are corrected for a coarse k-mesh by runs of r²SCAN. r²SCAN has next to no gap there, so a second coarse mesh checks that correction.", "Elastic constants in GPa (atoms relaxed under strains of about 2%): C₁₁ = 99.9, C₁₂ = 38.8, C₄₄ = 34.9.", "A polycrystal, by Hill's mean: bulk modulus 59.2 GPa, shear modulus 33.1 GPa, Young's modulus 83.6 GPa, Poisson's ratio 0.26.", "With 500 k-points on the coarse mesh in place of 256, the bulk and shear moduli are 58.8 and 32.5 GPa, and single strains' stiffnesses move by up to 3%.", "Held at HSEsol's lattice and not its own, and with its atoms relaxed, r²SCAN gives a bulk modulus of 64.3 GPa and a shear modulus of 33.3 GPa."], "on_the_method": {"caveats": ["With 500 k-points on the coarse mesh in place of 256, the bulk and shear moduli are 58.8 and 32.5 GPa, and single strains' stiffnesses move by up to 3%."]}}, "run_times": {"this_calculation": ["r²SCAN relaxation in a fixed cell for the elastic constants, 3 runs (4 atoms, 16×16×16 k-mesh, 1 step): 7 to 22 s each on 16 vCPUs, summing to 46 s.", "HSEsol relaxation in a fixed cell for the elastic constants, 2 runs (4 atoms, 256 k-points, 1 step): 45 to 72 s each on 16 vCPUs (Intel Xeon).", "r²SCAN single point for the elastic constants, 4 runs (4 atoms): from 7 s (256 k-points) to 9 s (500 k-points) on 4 vCPUs (Intel Xeon), summing to 32 s.", "r²SCAN single point for the elastic constants, 2 runs (4 atoms, 16×16×16 k-mesh): 7 to 8 s each on 16 vCPUs (AMD EPYC).", "HSEsol single point for the elastic constants, 2 runs (4 atoms, 500 k-points): 59 to 72 s each on 16 vCPUs (AMD EPYC).", "Together these used 85 vCPU-minutes."]}}